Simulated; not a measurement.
{"formula": "FeZn2Ga", "space_group": "I4/mmm", "property": "electric field gradients and quadrupole couplings", "method": {"name": "r²SCAN", "program": "dft", "known_error": "In our tests on 74 crystals, none a known magnet or with a U, 83 quadrupole couplings lay typically 10% from the measured ones, but small ones can be far off, and in four salts with nearly degenerate d orbitals Fe's Mössbauer splittings were mostly 1.6 to 3 times too large."}, "notes": ["The gradients are for atoms at rest. Vzz is the tensor's principal value of largest size. A coupling is the size of eQVzz/h, for the isotope's tabulated quadrupole moment Q (Stone, IAEA, INDC(NDS)-0833, 2021).", "The gradients are those of the magnetic state, whose order, uneven filling of the orbitals or slight distortion can give a site a gradient or an asymmetry that the structure's symmetry forbids. Where it makes a site's atoms differ, the largest is given. An NQR line leaves out the hyperfine field of that order, which would split it.", "The remaining notes are on the crystal's structure and ground state.", "r²SCAN puts the magnetic metals Cr, Fe and Co too low in energy beside many of their compounds, so one that has been made can seem unstable, most of all where that element is among its competing phases.", "r²SCAN can give a metal moments that are too large, or that the real one lacks, and can choose the wrong order."], "caution": "Some of these results are doubtful; see the notes after them.", "values": {"sites": {"Fe": {"Vzz_1e21_V_per_m2": -4.97, "asymmetry": 0.0}, "Zn": {"Vzz_1e21_V_per_m2": -0.74, "asymmetry": 0.0, "isotope": "67Zn", "quadrupole_coupling_size_MHz": 2.18, "highest_NQR_line_MHz": 0.653}, "Ga": {"Vzz_1e21_V_per_m2": 8.41, "asymmetry": 0.0, "Vzz_axis": "along c", "isotope": "69Ga", "quadrupole_coupling_size_MHz": 34.8, "highest_NQR_line_MHz": 17.4}}}, "structure": {"cell": {"a": 3.612, "c": 8.13}, "sites": [["Fe", "2a", 0, 0, 0], ["Zn", "4d", 0, 0.5, 0.25], ["Ga", "2b", 0, 0, 0.5]], "relaxed_in": "r²SCAN", "starting_structure": "a calculated one from the Alexandria database"}, "ground_state": {"method": "r²SCAN", "program": "dft", "energy_above_hull_meV_per_atom": 64, "magnetic_order": "antiferromagnetic"}, "notes_on_the_results": {"notes": ["By Löwdin's projections, Ga's p orbital along the axis of Vzz holds 1.01 electrons, and the two across it 1.02 each on average. These counts move charge from anions to cations, so they compare only between sites with like neighbours, and to about 0.03 electron. In our tests an imbalance of under 0.2 electron followed the gradient poorly.", "At Fe and Zn, a coarser mesh of k-points may change the gradient by up to a quarter, or by 0.04 × 10²¹ V/m² where it is small.", "The remaining notes are on the crystal's structure and ground state.", "The crystal's relaxation moved far from the starting structure.", "The crystal's relaxation began in space group Immm with 4 atoms in the primitive cell, and ended within 0.03 Å of the higher symmetry of space group I4/mmm."]}, "run_times": {"this_property": ["r²SCAN single point with electric field gradients, 2 runs (8 atoms, spin-polarised): 43 s (1,690 k-points) and 72 s (3,584 k-points) on 16 vCPUs (Intel Xeon).", "r²SCAN single point (8 atoms, 800 k-points, spin-polarised): 97 s on 4 vCPUs (Intel Xeon).", "Together these used 37 vCPU-minutes."]}}